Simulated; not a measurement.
{"formula": "Rb2Sb4O11", "space_group": "C2/m", "property": "electric field gradients and quadrupole couplings", "method": {"name": "r²SCAN", "program": "dft", "known_error": "In our tests on 74 crystals, 83 quadrupole couplings of various elements lay typically 10% from the measured ones, and within 25% four times in five, though small ones can be far off."}, "notes": ["The gradients are for atoms at rest. Vzz is the tensor's principal value of largest size. A coupling is the size of eQVzz/h, for the isotope's tabulated quadrupole moment Q (Stone, IAEA, INDC(NDS)-0833, 2021). A site's number counts its element's sites in the structure's order.", "Spin–orbit coupling is left out, which can move the gradients at and beside Sb. In our tests it moved some heavy elements' by next to nothing, and Bi's in Bi₂Se₃ by over half.", "The remaining notes are on the crystal's structure and ground state.", "The gap in r²SCAN is typically 20 to 30% too narrow, by our tests."], "caution": "Some of these results are doubtful; see the notes after them.", "structure": {"cell": {"a": 19.616, "b": 7.604, "c": 7.243, "beta": 95.33}, "sites": [["Rb", "4i", 0.0092, 0, 0.2558], ["Rb", "4i", 0.2359, 0, 0.0075], ["Sb", "4i", 0.4243, 0, 0.383], ["Sb", "4i", 0.4284, 0, 0.9016], ["Sb", "8j", 0.1745, 0.2431, 0.4366], ["O", "4g", 0, 0.3295, 0], ["O", "4i", 0.1609, 0, 0.3608], ["O", "4i", 0.3333, 0, 0.4902], ["O", "4i", 0.3832, 0, 0.1322], ["O", "4i", 0.4768, 0, 0.6547], ["O", "8j", 0.0888, 0.2462, 0.5699], ["O", "8j", 0.1285, 0.3032, 0.1913], ["O", "8j", 0.2366, 0.213, 0.6663]], "relaxed_in": "r²SCAN", "starting_structure": "a measured one from the Crystallography Open Database"}, "values": {"sites": {"Rb1": {"Vzz_1e21_V_per_m2": 5.26, "asymmetry": 0.29, "isotope": "87Rb", "quadrupole_coupling_size_MHz": 17.0, "highest_NQR_line_MHz": 8.61}, "Rb2": {"Vzz_1e21_V_per_m2": -5.54, "asymmetry": 0.45, "isotope": "87Rb", "quadrupole_coupling_size_MHz": 17.9, "highest_NQR_line_MHz": 9.24}, "Sb1": {"Vzz_1e21_V_per_m2": -8.44, "asymmetry": 0.41, "Vzz_axis": "along b", "isotope": "121Sb", "quadrupole_coupling_size_MHz": 111, "highest_NQR_line_MHz": 32.2}, "Sb2": {"Vzz_1e21_V_per_m2": 12.2, "asymmetry": 0.29, "Vzz_axis": "towards a neighbouring O", "isotope": "121Sb", "quadrupole_coupling_size_MHz": 160, "highest_NQR_line_MHz": 47.2}, "Sb3": {"Vzz_1e21_V_per_m2": 7.14, "asymmetry": 0.79, "Vzz_axis": "towards a neighbouring O", "isotope": "121Sb", "quadrupole_coupling_size_MHz": 93.8, "highest_NQR_line_MHz": 25.7}, "O1": {"Vzz_1e21_V_per_m2": -9.07, "asymmetry": 0.8, "isotope": "17O", "quadrupole_coupling_size_MHz": 5.62, "highest_NQR_line_MHz": 1.53}, "O2": {"Vzz_1e21_V_per_m2": 12.9, "asymmetry": 0.27, "isotope": "17O", "quadrupole_coupling_size_MHz": 8.01, "highest_NQR_line_MHz": 2.37}, "O3": {"Vzz_1e21_V_per_m2": -9.16, "asymmetry": 0.31, "isotope": "17O", "quadrupole_coupling_size_MHz": 5.67, "highest_NQR_line_MHz": 1.67}, "O4": {"Vzz_1e21_V_per_m2": 12.1, "asymmetry": 0.71, "isotope": "17O", "quadrupole_coupling_size_MHz": 7.46, "highest_NQR_line_MHz": 2.07}, "O5": {"Vzz_1e21_V_per_m2": -11.7, "asymmetry": 0.47, "isotope": "17O", "quadrupole_coupling_size_MHz": 7.27, "highest_NQR_line_MHz": 2.1}, "O6": {"Vzz_1e21_V_per_m2": 10.6, "asymmetry": 1.0, "isotope": "17O", "quadrupole_coupling_size_MHz": 6.57, "highest_NQR_line_MHz": 1.74}, "O7": {"Vzz_1e21_V_per_m2": 12.2, "asymmetry": 0.53, "isotope": "17O", "quadrupole_coupling_size_MHz": 7.58, "highest_NQR_line_MHz": 2.17}, "O8": {"Vzz_1e21_V_per_m2": -9.71, "asymmetry": 0.92, "isotope": "17O", "quadrupole_coupling_size_MHz": 6.01, "highest_NQR_line_MHz": 1.61}}}, "ground_state": {"method": "r²SCAN", "program": "dft", "energy_above_hull_meV_per_atom": 0, "magnetic_order": "none"}, "notes_on_the_results": {"notes": ["By Löwdin's projections, Sb1's p orbital along the axis of Vzz holds 0.59 electrons, and the two across it 0.58 each on average; Sb2's p orbital along the axis of Vzz holds 0.59 electrons, and the two across it 0.59 each on average; Sb3's p orbital along the axis of Vzz holds 0.58 electrons, and the two across it 0.59 each on average. These counts move charge from anions to cations, so they compare only between sites with like neighbours, and to about 0.03 electron. In our tests an imbalance of under 0.2 electron followed the gradient poorly.", "Where the asymmetry is near 1, Vzz's sign and axis say little."]}, "run_times": {"this_property": ["r²SCAN single point with electric field gradients (34 atoms, 75 k-points): 18 s on 16 vCPUs (AMD EPYC).", "r²SCAN single point (34 atoms, 75 k-points): 21 s on 16 vCPUs (AMD EPYC).", "Together these used 10 vCPU-minutes."]}}